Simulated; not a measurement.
{"formula": "C17H15N2O3P", "space_group": "P-1", "property": "orbital make-up of the electronic states", "method": {"name": "r²SCAN+rVV10, with Löwdin's projections of the states", "program": "our DFT code", "known_error": "In our tests on 61 crystals, our DFT code and VASP agreed within 0.05 eV on a centre and 1 point on a share nine times in ten, but another choice of orbitals often changes a share by 10 to 60% of itself, and typically moves a centre by 0.1 eV, or by 0.3 for an early metal's d and 0.7 for a metal's p."}, "notes": ["Our DFT code projects the states on free atoms' orbitals, made orthogonal by Löwdin's method, and our own script averages over energy, so counts and shares are approximate.", "A shell's centre is the mean energy of the middle 80% of its filled states, over all its element's atoms, and its marks are the means around their 10% and 90% points. Its count includes its share of the bonds, so a formally empty shell has one too.", "What a shell has below the lowest energy that is counted, as in the 2s bands of N, O and F, is left out, so its count can be short.", "Energies are from the valence-band top, and states are counted down to −12 eV. A shell may have gaps between its marks, so its centre is a mean and needn't be a level. Weight in a distant band can pull a mark far out, and the centre too.", "The shares of the highest filled and the lowest empty state are means over any states that are degenerate with them. Those within 0.3 eV can differ, since a flatter band nearby can outweigh that state.", "The rest of the states lies in shells that aren't named, such as most elements' outer s, or in no orbital, as between the atoms.", "The remaining notes are on the crystal's structure and ground state.", "In a crystal of molecules, the gap in r²SCAN+rVV10 was typically 35 to 45% narrower than by G₀W₀ in our tests."], "structure": {"cell": {"a": 8.053, "b": 8.653, "c": 11.001, "alpha": 78.79, "beta": 84.88, "gamma": 74.46}, "sites": [["C", "2i", 0.015, 0.1553, 0.1095], ["C", "2i", 0.0409, 0.69, 0.9621], ["C", "2i", 0.0795, 0.4637, 0.7091], ["C", "2i", 0.1058, 0.9268, 0.8309], ["C", "2i", 0.1182, 0.5861, 0.6224], ["C", "2i", 0.2161, 0.6141, 0.9705], ["C", "2i", 0.2287, 0.9774, 0.3932], ["C", "2i", 0.239, 0.9946, 0.515], ["C", "2i", 0.2668, 0.0945, 0.2957], ["C", "2i", 0.2808, 0.8521, 0.8415], ["C", "2i", 0.2858, 0.1284, 0.5403], ["C", "2i", 0.2992, 0.5622, 0.6228], ["C", "2i", 0.3121, 0.2294, 0.3216], ["C", "2i", 0.3213, 0.2463, 0.4436], ["C", "2i", 0.3357, 0.6947, 0.9088], ["C", "2i", 0.3593, 0.4269, 0.7098], ["C", "2i", 0.4639, 0.658, 0.2564], ["H", "2i", 0.0391, 0.5708, 0.2611], ["H", "2i", 0.0278, 0.68, 0.5644], ["H", "2i", 0.0548, 0.3694, 0.9897], ["H", "2i", 0.0627, 0.0479, 0.7762], ["H", "2i", 0.1939, 0.8723, 0.3734], ["H", "2i", 0.2104, 0.9034, 0.5904], ["H", "2i", 0.2306, 0.8511, 0.0684], ["H", "2i", 0.2586, 0.4918, 0.0236], ["H", "2i", 0.2944, 0.1416, 0.6354], ["H", "2i", 0.3387, 0.3225, 0.2468], ["H", "2i", 0.3758, 0.9152, 0.7974], ["H", "2i", 0.377, 0.6332, 0.5647], ["H", "2i", 0.352, 0.3538, 0.4618], ["H", "2i", 0.4726, 0.6381, 0.9154], ["H", "2i", 0.4554, 0.1941, 0.8994], ["P", "2i", 0.2414, 0.0849, 0.137], ["O", "2i", 0.2248, 0.3653, 0.7635], ["O", "2i", 0.3426, 0.184, 0.0505], ["O", "2i", 0.3408, 0.6112, 0.31], ["N", "2i", 0.2816, 0.8863, 0.1364], ["N", "2i", 0.4477, 0.7941, 0.1665]], "relaxed_in": "r²SCAN+rVV10", "starting_structure": "a measured one from the Crystallography Open Database"}, "values": {"filled_shells": {"C 2p": {"electrons_per_atom": 2.8, "centre_eV": -4.48, "lower_mark_eV": -9.3, "upper_mark_eV": -0.8}, "H 1s": {"electrons_per_atom": 0.7, "centre_eV": -5.9, "lower_mark_eV": -9.8, "upper_mark_eV": -2.9}, "P 3p": {"electrons_per_atom": 1.7, "centre_eV": -5.57, "lower_mark_eV": -9.7, "upper_mark_eV": -2.7}, "O 2p": {"electrons_per_atom": 4.6, "centre_eV": -3.29, "lower_mark_eV": -7.3, "upper_mark_eV": -0.7}, "N 2p": {"electrons_per_atom": 3.8, "centre_eV": -5.12, "lower_mark_eV": -9.6, "upper_mark_eV": -0.8}}, "shares_within_0.3_eV_of_the_valence_band_top_percent": {"C 2p": 88, "N 2p": 6, "O 2p": 5, "the rest": 1}, "shares_within_0.3_eV_of_the_conduction_band_bottom_percent": {"C 2p": 80, "O 2p": 6, "P 3p": 3, "N 2p": 2, "H 1s": 1, "the rest": 8}, "shares_of_the_highest_filled_state_percent": {"C 2p": 88, "N 2p": 7, "O 2p": 4, "the rest": 1}, "shares_of_the_lowest_empty_state_percent": {"C 2p": 82, "P 3p": 5, "O 2p": 3, "N 2p": 1, "H 1s": 1, "the rest": 9}}, "ground_state": {"method": "r²SCAN+rVV10", "program": "our DFT code", "energy_above_hull_meV_per_atom": 277, "magnetic_order": "none"}, "run_times": {"this_property": ["Our DFT code, r²SCAN+rVV10 single point with density of states (76 atoms, 36 k-points, 294-point k-mesh for the density of states): 4.7 min on 16 vCPUs (Intel Xeon)."]}}